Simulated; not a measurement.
{"formula": "KCuF5", "space_group": "Immm", "property": "effective masses", "method": {"name": "r²SCAN without spin–orbit coupling or phonons, as the bare bands' conductivity masses, averaged over each edge's carriers at 300 K", "program": "The DFT code and BoltzTraP2 26.3.1", "known_error": "We have no test on magnets, whose masses depend strongly on the functional."}, "notes": ["A carrier's mass is the harmonic mean over directions.", "The distance to the next band is the least at one k-point, among the states within 0.1 eV of the edge.", "The masses are averaged over magnetic domains.", "The moments are held in their order, which a real crystal may have lost at 300 K. Another order, even of nearly the same energy, can halve or double a heavy mass.", "The remaining notes are on the crystal's structure and ground state.", "r²SCAN can choose the wrong magnetic order, or give one to a crystal that really has none."], "caution": "Some of these results are doubtful; see the notes after them.", "structure": {"cell": {"a": 3.899, "b": 5.87, "c": 8.517}, "sites": [["K", "2a", 0, 0, 0], ["Cu", "2c", 0.5, 0.5, 0], ["F", "2d", 0.5, 0, 0.5], ["F", "8l", 0, 0.2156, 0.3567]], "relaxed_in": "r²SCAN", "starting_structure": "a calculated one from the Alexandria database"}, "values": {"electron_mass_mₑ": 0.83, "electron_masses_by_direction_mₑ": {"along a": 0.28, "along c": 21, "along b": 37}, "electron_density_of_states_mass_mₑ": 4.8, "effective_density_of_conduction_states_at_300_K_per_cm3": 2.6e+20, "distance_to_the_next_conduction_band_of_its_spin_eV": 0.49, "hole_mass_mₑ": 0.61, "hole_masses_by_direction_mₑ": {"along a": 0.21, "along c": 16, "along b": 28}, "hole_density_of_states_mass_mₑ": 3.9, "effective_density_of_valence_states_at_300_K_per_cm3": 1.9e+20, "distance_to_the_next_valence_band_of_its_spin_eV": 0.19}, "ground_state": {"method": "r²SCAN", "program": "dft", "energy_above_hull_meV_per_atom": 20, "magnetic_order": "antiferromagnetic"}, "notes_on_the_results": {"notes": ["The gap of these bands, 0.72 eV, is well under HSE06's, 2.62, but HSE06 can overstate the gaps of such compounds, so either may be the nearer.", "The magnetic cell is twice as large as the crystal's primitive cell. That folds the bands, so the next band can be the same one, brought from another wavevector.", "The remaining notes are on the crystal's structure and ground state.", "Without a U, the gap in r²SCAN of a compound with moments on an open d shell can be several times too narrow."]}, "run_times": {"this_property": ["r²SCAN single point with band energies, 5 runs (14 atoms, 245 k-points, spin-polarised): from 14 s (bands at 86 k-points) to 28 s (bands at 320 k-points) on 16 vCPUs (AMD EPYC), summing to 96 s.", "BoltzTraP2, band interpolation and Boltzmann transport (14 atoms, 16 bands, 612 irreducible k-points): 12 s on 4 vCPUs (Intel Xeon).", "Together these used 26 vCPU-minutes."]}}